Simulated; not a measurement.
{"formula": "LiMoF6", "space_group": "C2/m", "property": "relaxed structure and formation energy", "method": {"name": "r²SCAN+U (U = 2.7 eV on Mo)", "program": "dft", "known_error": "On oxides and halides with a U in our tests, it missed measured formation enthalpies by 0.03 eV per atom and volumes by 1% on average. Its competing phases and elements may have used any of our builds. Put on one zero, their energies agreed within 0.13 meV per atom in nine of ten, but about one magnetic run in fifty ended in another state."}, "notes": ["A learned potential took the relaxation's first steps, and DFT finished it. No distortion of lower symmetry was looked for, except any that an order of spins or orbitals brings, so the crystal may be unstable against one.", "The hull is built from a list of measured and predicted phases of these elements, in the same method. Most of those were relaxed by a learned potential and then loosely by DFT, which in a few left the potential's cell as it was.", "The energies of the metals with a U, and of O₂, F₂ and Cl₂, each have a shift that is fitted to measured formation enthalpies.", "In our tests on fluorides of Cr and Co, the method favoured the metal's higher valence by about 0.2 eV per metal atom, which bears on the energy above the hull.", "A label such as F1 counts that element's sites, in the structure's order.", "The formation energy is relative to bcc Li, Mo's fitted energy and F₂'s fitted energy.", "The gap in r²SCAN+U may be too narrow, but a U on Mo or W can also open a gap in a crystal that is really a metal.", "r²SCAN+U can choose the wrong magnetic order, or give one to a crystal that really has none.", "A U can give moments to a compound with one d electron that really has none, as it does the metal SrVO₃, and VO₂, whose ions really pair.", "With a U, an order of the d orbitals can distort a crystal far more than it really does."], "caution": "Some of these results are doubtful; see the notes after them.", "values": {"formation_energy_eV_per_atom": -2.821, "energy_above_hull_meV_per_atom": 0, "band_gap_eV": 1.65, "gap_is_direct": false, "least_direct_gap_eV": 1.66, "density_g_per_cm3": 3.32, "volume_Å3_per_atom": 13.54, "magnetic_order": "ferromagnetic", "kind_of_order_is_decided_in_this_method": false, "net_moment_μB_per_formula_unit": 1.0, "dimensions_of_bonding": 3, "is_polar": false, "nearest_neighbours_Å": {"Mo–F": 1.88, "Li–F": 1.98}, "neighbours": {"Li": "6 F (2 at 1.98 and 4 at 2.02 Å) [LiF₆ octahedron]", "Mo": "6 F (4 at 1.88 and 2 at 1.91 Å) [MoF₆ octahedron]", "F1": "1 Mo at 1.91 Å and 1 Li at 1.98 Å", "F2": "1 Mo at 1.88 Å and 1 Li at 2.02 Å"}, "shortest_distances_of_other_pairs_Å": {"Li–Mo": 3.72}, "lowest_mixture_of_other_formulas": [{"formula": "Li2MoF6", "space_group": "P4_2/mnm", "share_of_atoms": 0.562, "formation_energy_eV_per_atom": -2.978, "structure_is_from": "the Materials Project"}, {"formula": "MoF6", "space_group": "Pnma", "share_of_atoms": 0.438, "formation_energy_eV_per_atom": -2.567, "structure_is_from": "the Materials Project"}], "energy_above_that_mixture_meV_per_atom": -22}, "structure": {"cell": {"a": 9.06, "b": 5.582, "c": 5.211, "beta": 124.7}, "sites": [["Li", "2a", 0, 0, 0], ["Mo", "2d", 0, 0.5, 0.5], ["F", "4i", 0.2559, 0, 0.1468], ["F", "8j", 0.0517, 0.2564, 0.3138]], "relaxed_in": "r²SCAN+U (U = 2.7 eV on Mo)", "before_relaxation": {"source": "a calculated one, made by putting other elements into a structure from the Materials Project or the Crystallography Open Database and relaxing it with the learned potential PET-OMat", "space_group": "Fm-3m", "cell": {"a": 7.91}, "sites": [["Li", "4a", 0, 0, 0], ["Mo", "4b", 0.5, 0.5, 0.5], ["F", "24e", 0.2587, 0, 0]]}}, "notes_on_the_results": {"notes": ["The lowest orders that were compared lie within 1 meV per magnetic atom of each other, so in this method the crystal would order only below about 10 K, if at all, unless other pairs of spins couple more strongly.", "The crystal's relaxation moved far from the starting structure.", "The crystal's relaxation began in space group Fm-3m with 8 atoms in the primitive cell, and didn't keep that symmetry.", "Through its 6 F, Li shares corners with 6 Mo. Through its 6 F, Mo shares corners with 6 Li.", "Another structure of this formula, one built by analogy with a form of LiPF₆, in space group P-1, lies 3 meV per atom below the crystal, which counts as a tie, and its volume is about 7% smaller.", "The magnetic order is undecided, since the lowest states are too close to rank with confidence.", "The gap depends on the order: in r²SCAN+U and on the same k-points, another state, with opposed spins and no net moment, has a gap that is 0.06 eV wider.", "Occupations of the d shells' natural orbitals, out of 1 for each spin, with U = 2.7 eV on Mo: Mo, majority 0.96, 0.34, 0.33, 0.28, 0.27 and minority 0.32 × 2, 0.25 × 2, 0.20.", "The electrons with a U may settle in several states, and this is the lowest that a search found in this cell. The orbitals with a U have less symmetry than the starting structure, and the atoms were free to follow.", "The band gap is indirect, from a point near k = (1.13, 0.03, −0.29) to Γ. Both edges of the gap belong to the majority spin. The least direct gap within one spin lies at the zone-boundary point k = (1, 0, 0). Here k is in the reciprocal axes of the conventional cell."]}, "run_times": {"relaxation_and_ground_state": ["r²SCAN+U single point, 2 runs (8 atoms, spin-polarised): 4 s (5×5×5 k-mesh) and 7 s (6×6×6 k-mesh, light settings) on 4 vCPUs.", "r²SCAN+U search for the lowest filling of the orbitals, 3 runs (8 atoms, 3×3×3 k-mesh, spin-polarised, light settings): 3 to 37 s each on 4 vCPUs (AMD EPYC), summing to 67 s.", "r²SCAN+U single point, 19 runs: from 4 s (8 atoms, 72 k-points, spin-polarised) to 46 s (16 atoms, 108 k-points, spin-polarised, light settings) on 4 vCPUs, summing to 3.5 min.", "r²SCAN+U single point, 7 runs (spin-polarised): from 8 s (16 atoms, 48 k-points, light settings) to 29 s (16 atoms, 192 k-points) on 16 vCPUs, summing to 98 s.", "r²SCAN+U relaxation, 4 runs (spin-polarised): from 14 s (8 atoms, 5×5×5 k-mesh, 6 steps) to 47 s (8 atoms, 72 k-points, 19 steps) on 4 vCPUs (AMD EPYC), summing to 1.9 min.", "r²SCAN+U single point with band energies, 2 runs (8 atoms, 384 k-points, spin-polarised): 9 s (bands at 33 k-points) and 15 s (bands at 152 k-points) on 16 vCPUs (AMD EPYC).", "Together these used 60 vCPU-minutes."]}}